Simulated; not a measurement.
{"formula": "Y12Ni6Sn", "space_group": "Im-3", "property": "magnetic moments under pressure", "method": {"name": "r²SCAN, from cells of slightly less and more volume with the shape and atoms relaxed, at 0 K", "program": "dft", "known_error": "In our tests of r²SCAN on three strongly magnetic metals, the net moment's fall with pressure was within 12% of the measured one in two of them, but three times too small in YFe₂, and in 29 crystals whose d ln m/d ln V was 1 or more, another meta-GGA found no magnetic order in half, and typically differed by a factor of two in the rest."}, "notes": ["The values leave out spin–orbit coupling."], "caution": "The crystal's structure or ground state is in some doubt; see the notes after the results.", "structure": {"cell": {"a": 9.735}, "sites": [["Y", "24g", 0, 0.189, 0.3045], ["Ni", "12e", 0.1203, 0, 0.5], ["Sn", "2a", 0, 0, 0]], "relaxed_in": "r²SCAN", "starting_structure": "a calculated one from the Materials Cloud three-dimensional crystals database, as copied in the data set Massive Atomic Diversity"}, "values": {"log_moment_slope_with_log_volume": 3.57, "hydrostatic_bulk_modulus_GPa": 60.5}, "ground_state": {"method": "r²SCAN", "program": "dft", "energy_above_hull_meV_per_atom": 0, "magnetic_order": "ferromagnetic"}, "notes_on_the_results": {"notes": ["With 2% less and more volume (steps of 0.02 in ln V), and the shape and atoms relaxed, in the same magnetic order, the pressure changes by +1.26 and −1.16 GPa, which is a bulk modulus of 60.5 GPa.", "The integral of the spin density's size, which is 0.11 μB per atom, changes by −7.72% when squeezed and by +6.57% when stretched, so d ln m/d ln V is 3.57. The net moment changes by −0.141 and +0.124 μB per formula unit.", "The remaining notes are on the crystal's structure and ground state.", "DFT often gives a metal weak moments that the real one lacks, so this one's may not be real."]}, "run_times": {"this_property": ["r²SCAN relaxation in a fixed cell, 3 runs (19 atoms, 6×6×6 k-mesh, spin-polarised): from 42 s to 55 s (both of those: 4 steps) on 16 vCPUs (AMD EPYC), summing to 2.4 min."]}}